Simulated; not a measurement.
{"formula": "KClO2", "space_group": "Cmcm", "property": "electric field gradients and quadrupole couplings", "method": {"name": "r²SCAN", "program": "dft", "known_error": "In our tests on 74 crystals, 83 quadrupole couplings of various elements lay typically 10% from the measured ones, and within 25% four times in five, though small ones can be far off."}, "notes": ["The gradients are for atoms at rest. Vzz is the tensor's principal value of largest size. A coupling is the size of eQVzz/h, for the isotope's tabulated quadrupole moment Q (Stone, IAEA, INDC(NDS)-0833, 2021).", "The remaining notes are on the crystal's structure and ground state.", "The gap in r²SCAN is typically 20 to 30% too narrow, by our tests."], "structure": {"cell": {"a": 6.148, "b": 6.329, "c": 7.337}, "sites": [["K", "4a", 0, 0, 0], ["Cl", "4c", 0, 0.4693, 0.25], ["O", "8g", 0.2071, 0.3231, 0.25]], "relaxed_in": "r²SCAN", "starting_structure": "a measured one from the Crystallography Open Database"}, "values": {"sites": {"K": {"Vzz_1e21_V_per_m2": 1.0, "asymmetry": 0.44, "isotope": "39K", "quadrupole_coupling_size_MHz": 1.46, "highest_NQR_line_MHz": 0.755}, "Cl": {"Vzz_1e21_V_per_m2": -50.3, "asymmetry": 0.48, "Vzz_axis": "along c", "isotope": "35Cl", "quadrupole_coupling_size_MHz": 99.4, "highest_NQR_line_MHz": 51.6}, "O": {"Vzz_1e21_V_per_m2": 24.5, "asymmetry": 0.39, "isotope": "17O", "quadrupole_coupling_size_MHz": 15.2, "highest_NQR_line_MHz": 4.43}}}, "ground_state": {"method": "r²SCAN", "program": "dft", "energy_above_hull_meV_per_atom": 362, "magnetic_order": "none"}, "notes_on_the_results": {"notes": ["By Löwdin's projections, Cl's p orbital along the axis of Vzz holds 1.98 electrons, and the two across it 1.10 each on average. These counts move charge from anions to cations, so they compare only between sites with like neighbours, and to about 0.03 electron. In our tests such counts followed large changes of a gradient, but not always those of about 10%."]}, "run_times": {"this_property": ["r²SCAN single point with electric field gradients (8 atoms, 300 k-points): 8 s on 4 vCPUs (AMD EPYC).", "r²SCAN single point (8 atoms, 300 k-points): 12 s on 4 vCPUs (AMD EPYC).", "Together these used 80 vCPU-seconds."]}}